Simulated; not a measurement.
{"formula": "NaSbCl2F4", "space_group": "P4_2/m", "property": "lattice thermal conductivity", "of": {"temperature_K": 300}, "method": {"name": "the phonons' Boltzmann equation with three-phonon, four-phonon and isotope scattering, and wave-like tunnelling between branches, on forces from r²SCAN", "program": "The DFT code, phono3py 4.13 and FourPhonon 1.3, with our own scripts for the force constants", "known_error": "In our tests near 300 K, some in PBEsol, crystals that were too anharmonic for this method or had imaginary modes came out at 0.3 to 4 times the measured value."}, "notes": ["The crystal is taken as perfectly ordered, and any mixing of its elements on one kind of site, as in a solid solution, would usually lower the conductivity, and greatly if their masses differ widely.", "Wavevectors q are in the reciprocal axes of the conventional cell.", "The values leave out spin–orbit coupling.", "The remaining notes are on the crystal's structure and ground state.", "The gap of a halide in r²SCAN is typically 25 to 35% too narrow, by our tests."], "caution": "Some of these results are doubtful; see the notes after them.", "values": {"conductivity_W_per_m_K": null}, "structure": {"cell": {"a": 5.763, "c": 9.646}, "sites": [["Na", "2e", 0, 0, 0.25], ["Sb", "2c", 0, 0.5, 0], ["Cl", "4j", 0.3011, 0.2312, 0], ["F", "8k", 0.149, 0.6813, 0.1412]], "relaxed_in": "r²SCAN", "starting_structure": "a calculated one, made by putting other elements into a structure from the Materials Project or the Crystallography Open Database and relaxing it with the learned potential PET-OMat"}, "ground_state": {"method": "r²SCAN", "program": "dft", "energy_above_hull_meV_per_atom": 14, "magnetic_order": "none"}, "notes_on_the_results": {"notes": ["The conductivity isn't settled, since at 300 K the calculated widths of its phonons are on average 18.4% of their frequencies, counting none as over 100%, and we trust this perturbation theory only up to 8%. Without four-phonon scattering, whose calculated rates are unsure once they are so high, the mean width would be 5.2%. The fitted force constants give no imaginary phonon.", "The solution itself came to 0.44 W/(m K), as a mean over directions. That and the figures below may be far off, and count as no values. In our tests, crystals that were too anharmonic mostly came out at 0.4 to 0.9 times their measured conductivities, but CuI at 4 times. The force constants were fitted to the forces in 86 randomly displaced supercells, with Born charges found by perturbation theory with r²SCAN.", "By direction, the solution came to 0.46 W/(m K) in the plane of a and b, and 0.40 along c.", "The heat capacity is 1.78 MJ/(m³ K). In displacements as large as classical thermal motion's, the cubic forces are 19% of the harmonic ones. The strongest bonds set that figure, which says little of a loosely held atom. Over all the modes, most of which carry little heat, the phonons' widths are on average 18.4% of their frequencies, and would be 5.2% without four-phonon scattering. Four-phonon collisions make 47% of the scattering of those that carry the heat.", "Half of the heat is carried by phonons below 28 cm⁻¹, and nine tenths below 262, in a spectrum that reaches 630 and whose widest gap runs from 407 to 537. Half is carried by free paths of over 1.3 nm, in modes that hold 2.7% of the heat capacity. Half is carried by phonons that are faster than 1.1 km/s, and half by those that live longer than 1.1 ps. These medians follow whichever modes still carry the heat, so more scattering can raise them.", "By frequency, in steps of 50 cm⁻¹ from zero, the shares of the heat are 73, 3, 2, 5, 4, 6 and 2%, with 5% above 350. By branch, counted from the lowest at each wavevector, the first 6 carry 16, 17, 16, 11, 10 and 2%, and the other 42 together 28%.", "These are the 8 modes with the largest shares of the heat on this mesh of 405 wavevectors, each with its number of equivalent wavevectors, its frequency, speed and lifetime, and their joint share: branch 3 at q = (1/9, 0, 0), ×4, 16 cm⁻¹, 2.0 km/s, 3.0 ps, 2.4%; branch 3 at q = (1/9, 0, 2/5), ×8, 17 cm⁻¹, 1.7 km/s, 3.0 ps, 2.3%; branch 2 at q = (1/9, 0, 1/5), ×8, 14 cm⁻¹, 1.4 km/s, 2.9 ps, 1.9%; branch 5 at q = (0, 0, 1/5), ×2, 16 cm⁻¹, 2.3 km/s, 3.2 ps, 1.8%; branch 5 at q = (1/9, 0, 1/5), ×8, 24 cm⁻¹, 2.3 km/s, 1.4 ps, 1.8%; branch 1 at q = (1/9, 0, 1/5), ×8, 8 cm⁻¹, 0.98 km/s, 4.3 ps, 1.5%; branch 1 at q = (1/9, 1/9, 1/5), ×8, 15 cm⁻¹, 1.3 km/s, 3.0 ps, 1.5%; branch 2 at q = (1/9, 0, 0), ×4, 7 cm⁻¹, 1.1 km/s, 6.0 ps, 1.4%. The modes nearest Γ also stand for the longer waves that the mesh misses, so their shares, and those of the lowest frequencies, depend on the mesh. The four-phonon rates are sampled at random, so the lifetime and share of a mode that is scattered mostly that way can be far off.", "It would be 43% higher without four-phonon scattering, 1% higher with one isotope of each element, and the same by relaxation times, which treat every collision as resisting the flow. Tunnelling between modes gives 72% of it, or 0.32 W/(m K), which is left out of the shares of the heat above. In grains of 100 nm, whose walls scatter every phonon, it is 0.43 W/(m K), or 98% as much. That includes 0.32 W/(m K) of tunnelling, which was calculated again with the walls' scattering added to the modes' widths. Of the heat in those grains, tunnelling aside, half is carried below 28 cm⁻¹ and nine tenths below 265, and the lowest three branches carry 49%. With tunnelling, the conductivity within such a grain is 0.45 W/(m K) along a, 0.45 along b and 0.39 along c. Tunnelling isn't calculated again for the mean values without four-phonon scattering and with one isotope of each element, but is held at 0.32 W/(m K).", "By the fitted force constants, the lowest optical mode at Γ is 15 cm⁻¹, moving the atoms mostly perpendicular to c, with 45% of its kinetic energy on Sb, 25% on Cl and 24% on F; and the lowest mode of the waves that double the cell, at Z, is 9 cm⁻¹, moving the atoms mostly perpendicular to c, with 39% of its kinetic energy on Sb, 24% on F, 23% on Cl and 14% on Na. Under 40 cm⁻¹ the fit can be off by tens of cm⁻¹, and can hide a weak instability. A mode can be low because its atoms are heavy, so these shares needn't show which atom is held most loosely.", "At 300 K its phonons are strongly damped. Heat then also shifts their frequencies, which is left out, and can change the value by a third or more.", "In its harmonic spectrum, by frozen waves, a mode at Γ or on the zone's boundary is too soft, beside the calculation's noise, to be sure of its frequency or that it's real."]}, "run_times": {"this_property": ["Drawing of randomly displaced supercells: 1 s on 4 vCPUs (AMD EPYC).", "r²SCAN single point, 8 runs (48 atoms, 4 k-points): 7 to 13 s each on 4 vCPUs (AMD EPYC), summing to 72 s.", "r²SCAN single point, 82 runs: from 4 s (48 atoms, 6 k-points) to 52 s (80 atoms, 6 k-points) on 16 vCPUs, summing to 17 min.", "r²SCAN DFPT permittivity and Born charges with their ground state (16 atoms, 36 k-points, further k-points of its own for the field's response): 31 s on 16 vCPUs (Intel Xeon).", "phono3py and FourPhonon, phonon Boltzmann transport with three-phonon scattering and randomly sampled four-phonon processes, after a fit of force constants to given forces (16 atoms, 405 three-phonon q-points): 3.5 min on 16 vCPUs (AMD EPYC).", "Together these used 5.8 vCPU-hours."]}}